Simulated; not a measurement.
{"formula": "Cd3Se2S", "space_group": "Cc", "property": "phonon spectrum", "method": {"name": "harmonic phonons by finite displacements in r²SCAN+rVV10", "program": "The DFT code for the forces and phonopy 4.13 for the dynamical matrices, with our own scripts for the force constants, their interpolation and the sums", "known_error": "In our tests of r²SCAN on insulators without moments, the highest optical frequency at Γ, without any longitudinal shift, was typically 1.3% from the measured one (91 crystals) and the entropy at 298 K 1.2% (62), with nine in ten within about 6 and 4%, but one soft polar mode was 30% too low. Those tests had phonopy's usual interpolation, and not this one, which hasn't been tested against measurement. It's least sure for the softest sound waves, which it can make too stiff or too soft, and so for the displacements, above all in layers, chains or molecules."}, "notes": ["The force constants are from frozen waves at 6 distinct wavevectors, on a superlattice that is at least 14 Å across.", "The LO–TO splitting is from Born charges and ε∞ found by perturbation theory with r²SCAN.", "The optical frequencies at Γ are without the shift of the longitudinal modes.", "The sums over the modes are given whether or not the crystal survives to each temperature, and leave out anharmonicity and thermal expansion.", "An instability between the calculated wavevectors could be missed, as could a weak one to a uniform strain.", "The Debye temperature is that of a Debye spectrum with the same mean frequency, and can lie far from the usual one, which rests on the sound waves.", "Wavevectors q are in the reciprocal axes of the conventional cell. After ≡ comes the shortest equivalent one.", "The remaining notes are on the crystal's structure and ground state.", "The gap in r²SCAN+rVV10 is typically 20 to 30% too narrow, by our tests."], "structure": {"cell": {"a": 7.366, "b": 12.766, "c": 7.362, "beta": 109.42}, "sites": [["Cd", "4a", 0, 0.0779, 0], ["Cd", "4a", 0.0025, 0.2439, 0.5121], ["Cd", "4a", 0.0154, 0.4163, 0.0131], ["Se", "4a", 0.3802, 0.084, 0.1332], ["Se", "4a", 0.3814, 0.2524, 0.6327], ["S", "4a", 0.3809, 0.4185, 0.1338]], "relaxed_in": "r²SCAN+rVV10", "starting_structure": "a calculated one from the Alexandria database"}, "values": {"has_imaginary_modes": false, "highest_frequency_cm-1": 287, "optical_frequencies_at_gamma_cm-1": [33, 33, 41, 43, 48, 49, 62, 63, 64, 66, 126, 126, 128, 131, 131, 170, 171, 172, 176, 177, 179, 179, 185, 187, 189, 189, 192, 257, 264, 268, 268, 274, 279], "highest_longitudinal_frequency_at_gamma_cm-1": 287, "frequencies_at_zone_boundary_cm-1": {"q = (0, 0, 1/2)": [28, 28, 28, 28, 43, 43, 47, 47, 62, 62, 65, 65, 90, 90, 126, 126, 131, 131, 173, 173, 175, 175, 180, 180, 184, 184, 189, 189, 196, 196, 265, 265, 271, 271, 279, 279], "q = (1, 0, 0) ≡ (0, 1, 0)": [28, 29, 33, 34, 41, 42, 46, 46, 48, 50, 63, 63, 87, 90, 126, 128, 129, 144, 173, 174, 177, 178, 179, 182, 182, 186, 187, 191, 192, 197, 257, 266, 268, 275, 277, 280], "q = (1/2, 1/2, 0)": [32, 34, 40, 40, 44, 46, 47, 48, 57, 58, 61, 63, 90, 94, 123, 125, 125, 127, 173, 177, 178, 179, 180, 182, 184, 186, 188, 189, 193, 200, 258, 265, 270, 274, 280, 282], "q = (1/2, 1/2, 1/2)": [33, 33, 37, 38, 41, 42, 45, 46, 46, 48, 56, 58, 99, 102, 118, 119, 128, 144, 176, 177, 178, 179, 181, 181, 182, 185, 188, 190, 191, 196, 264, 264, 266, 270, 276, 282], "q = (1, 0, 1/2) ≡ (0, 1, 1/2)": [39, 39, 40, 40, 45, 45, 49, 49, 52, 52, 59, 59, 108, 108, 111, 111, 126, 126, 177, 177, 180, 180, 182, 182, 184, 184, 190, 190, 194, 194, 264, 264, 270, 270, 281, 281]}, "dispersion_cm-1": {"(ζ, 0, 0)": {"ζ = 0": [0, 0, 0, 33, 33, 41, 43, 48, 49, 62, 63, 64, 66, 125, 126, 128, 131, 131, 171, 172, 176, 177, 179, 179, 184, 187, 188, 189, 192, 201, 257, 264, 268, 274, 279, 286], "ζ = 1/2*": [27, 29, 40, 40, 43, 46, 46, 50, 52, 58, 64, 64, 89, 109, 110, 124, 128, 131, 174, 176, 178, 179, 180, 181, 184, 186, 189, 190, 192, 199, 258, 266, 271, 273, 280, 281], "ζ = 1": [28, 29, 33, 34, 41, 42, 46, 46, 48, 50, 63, 63, 87, 90, 126, 128, 129, 144, 173, 174, 177, 178, 179, 182, 182, 186, 187, 191, 192, 197, 257, 266, 268, 275, 277, 280]}, "(0, ζ, 0)": {"ζ = 0": [0, 0, 0, 33, 33, 41, 43, 48, 49, 62, 63, 64, 66, 126, 126, 128, 131, 131, 170, 171, 176, 177, 179, 179, 185, 186, 188, 189, 192, 202, 257, 267, 268, 274, 277, 285], "ζ = 1/2*": [16, 29, 36, 39, 40, 43, 46, 49, 50, 52, 56, 59, 63, 115, 125, 126, 133, 140, 171, 173, 176, 178, 180, 180, 183, 186, 188, 190, 192, 199, 257, 267, 268, 274, 277, 283], "ζ = 1": [28, 29, 33, 34, 41, 42, 46, 46, 48, 50, 63, 63, 87, 90, 126, 128, 129, 144, 173, 174, 177, 178, 179, 182, 182, 186, 187, 191, 192, 197, 257, 266, 268, 275, 277, 280]}, "(0, 0, ζ)": {"ζ = 0": [0, 0, 0, 33, 33, 41, 43, 48, 49, 62, 63, 64, 66, 125, 126, 128, 131, 131, 170, 172, 176, 177, 179, 179, 185, 187, 189, 189, 192, 198, 264, 268, 268, 272, 279, 279], "ζ = 1/4*": [16, 17, 33, 33, 43, 43, 45, 49, 51, 62, 63, 64, 65, 117, 126, 126, 131, 131, 171, 173, 175, 177, 180, 180, 185, 186, 188, 191, 192, 197, 264, 267, 269, 271, 279, 279], "ζ = 1/2": [28, 28, 28, 28, 43, 43, 47, 47, 62, 62, 65, 65, 90, 90, 126, 126, 131, 131, 173, 173, 175, 175, 180, 180, 184, 184, 189, 189, 196, 196, 265, 265, 271, 271, 279, 279]}}, "density_of_states": {"bin_width_cm-1": 20, "percent_of_modes": [0, 10, 20, 4, 2, 4, 9, 0, 12, 21, 0, 0, 1, 13, 3]}, "mean_frequency_cm-1": 141, "mean_frequency_by_element_cm-1": {"Cd": 99, "Se": 150, "S": 247}, "debye_temperature_of_the_mean_frequency_K": 270, "widest_gap_cm-1": 55, "branch_groups": [{"branches": 18, "range_cm-1": [0, 144], "kinetic_energy_percent": {"Cd": 78, "Se": 18}}, {"branches": 12, "range_cm-1": [170, 202], "kinetic_energy_percent": {"Se": 72, "Cd": 27}}, {"branches": 6, "range_cm-1": [257, 287], "kinetic_energy_percent": {"S": 88, "Cd": 11}}], "zero_point_energy_meV_per_atom": 26.2, "vibrational_free_energy_meV_per_atom": {"50 K": 25, "100 K": 18, "200 K": -8, "298 K": -45, "600 K": -203, "1000 K": -471}, "vibrational_entropy_J_per_K_mol_atoms": {"50 K": 8.0, "100 K": 17.6, "200 K": 31.6, "298 K": 40.9, "600 K": 57.8, "1000 K": 70.5}, "isochoric_heat_capacity_J_per_K_mol_atoms": {"50 K": 10.3, "100 K": 17.4, "200 K": 22.4, "298 K": 23.7, "600 K": 24.6, "1000 K": 24.8}, "isochoric_specific_heat_at_298_K_J_per_g_K": 0.27, "mean_on_site_force_constant_N_per_m": {"Cd": 92, "Se": 121, "S": 124}, "rms_displacement_along_one_axis_at_298_K_Å": {"Cd": 0.145, "Se": 0.128, "S": 0.124}, "rms_displacement_along_one_axis_at_0_K_Å": {"Cd": 0.048, "Se": 0.046, "S": 0.054}, "rms_displacement_by_axis_at_298_K_Å": {"Cd": {"a": 0.144, "b": 0.143, "c": 0.145}, "Se": {"a": 0.128, "b": 0.127, "c": 0.13}, "S": {"a": 0.125, "b": 0.123, "c": 0.124}}}, "ground_state": {"method": "r²SCAN+rVV10", "program": "dft", "energy_above_hull_meV_per_atom": 3, "magnetic_order": "none"}, "notes_on_the_results": {"notes": ["For the interpolation, each force constant, apart from the dipoles' part, which is summed by Ewald's method, is shared among its pair's periodic images, with weights that fall as the seventh power of their distance, and the shares are then adjusted to meet Born and Huang's conditions of rotational invariance and zero stress. That leaves the modes at the superlattice's own wavevectors as they were calculated.", "The zone's boundary is listed only where a wave doubles the cell. The softest mode there has 67% of its kinetic energy on Cd and 28% on Se, and moves the atoms mostly along a. Cd moves furthest.", "The dispersion's lines are in the reciprocal axes of the conventional cell, and run from Γ up to the wave that doubles the primitive cell. A point with * is interpolated, which is least sure for the lowest branches, and can make a real mode imaginary, or an imaginary one real. At ζ = 0 the longitudinal modes have their shift for that direction."]}, "run_times": {"this_property": ["r²SCAN+rVV10 single point, 163 runs: from 15 s (12 atoms, 96 k-points) to 87 s (24 atoms, 48 k-points) on 16 vCPUs, summing to 1.9 h.", "r²SCAN DFPT permittivity and Born charges with their ground state (12 atoms, 80 k-points, 6×6×6 k-mesh for the density and further k-points of its own for the field's response): 3.9 min on 16 vCPUs (AMD EPYC).", "phonopy, phonon spectrum and thermal properties from given force constants (12 atoms): 10 s on 4 vCPUs (Intel Xeon).", "phonopy, phonon spectrum and thermal properties from given force constants (12 atoms): 26 s on 1 vCPU (Intel Xeon).", "phonopy, phonon density of states from given force constants (12 atoms): 10 s on 1 vCPU (Intel Xeon).", "phonopy, phonon dispersion from given force constants (12 atoms): 1 s on 1 vCPU (Intel Xeon).", "Together these used 31 vCPU-hours."]}}